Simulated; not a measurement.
{"formula": "YWGe3", "space_group": "P6_3/mmc", "property": "core-level shift in X-ray photoemission", "of": {"line": "Ge 3d", "reference": "germanium, in space group 227"}, "method": {"name": "r²SCAN without spin–orbit coupling, with a core electron lifted to the Fermi level on one atom in a supercell of 60 atoms, and the valence electrons relaxed (ΔSCF). Our own script subtracts the reference crystal's result", "program": "VASP 6.6.1, with our DFT code and pydefect 0.10.1 for a charged supercell's images", "known_error": "In our tests on 43 lines of metals it missed the measured shifts by 0.3 eV on average, and Pd's and Pt's in intermetallics were about 0.6 too high."}, "notes": ["The reference is counted from its valence band's top, so the shift is higher than it would be from its Fermi level, by up to its gap. The reference's hole is corrected for its periodic images, and that is subtracted with it.", "A positive shift is a higher binding energy than the reference's. The initial-state part is from the level's depth in the ground state, and the screening part is positive where the hole is screened less well than in the reference. Satellites, vibrations and surfaces are left out.", "The level's depth is from the crystal's own cell, and the screening part from two runs of the supercell with the same settings, with the hole and without. There the hole's atom is a species of its own, and the others may have softer PAW files.", "The reference was calculated at its measured structure."], "structure": {"cell": {"a": 6.229, "c": 5.626}, "sites": [["Y", "2c", "1/3", "2/3", 0.25], ["W", "2a", 0, 0, 0], ["Ge", "6h", 0.7997, 0.5994, 0.25]], "relaxed_in": "r²SCAN", "starting_structure": "a guess, made by putting other elements into a known structure and scaling its cell"}, "values": {"binding_energy_from_the_fermi_level_eV": 29.23, "binding_energy_shift_eV": -0.13, "initial_state_part_eV": 0.2, "screening_part_eV": -0.33, "counted_from": "the Fermi level", "reference_counted_from": "the valence band's top"}, "ground_state": {"method": "r²SCAN", "program": "our DFT code", "energy_above_hull_meV_per_atom": 181, "magnetic_order": "none"}, "run_times": {"this_property": ["Our DFT code, r²SCAN DFPT permittivity and Born charges with their ground state (2 atoms, 9×9×9 k-mesh, further k-points of its own for the field's response): 6 s on 4 vCPUs (AMD EPYC).", "pydefect, image-charge correction: 3 s on 4 vCPUs (AMD EPYC).", "Its runs, timed or not, include those on its reference."]}}